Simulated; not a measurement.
{"formula": "Fe3GaAl2", "space_group": "Pmmm", "property": "magnetic moments under pressure", "method": {"name": "r²SCAN, from cells of slightly less and more volume with the shape and atoms relaxed, at 0 K", "program": "dft", "known_error": "In our tests of r²SCAN on three strongly magnetic metals, the net moment's fall with pressure was within 12% of the measured one in two of them, but three times too small in YFe₂, and in 29 crystals whose d ln m/d ln V was 1 or more, another meta-GGA found no magnetic order in half, and typically differed by a factor of two in the rest."}, "notes": ["The remaining notes are on the crystal's structure and ground state.", "r²SCAN puts the magnetic metals Cr, Fe and Co too low in energy beside many of their compounds, so one that has been made can seem unstable, most of all where that element is among its competing phases.", "r²SCAN can give a metal moments that are too large, or that the real one lacks, and can choose the wrong order."], "caution": "The crystal's structure or ground state is in some doubt; see the notes after the results.", "values": {"log_moment_slope_with_log_volume": 1.21, "hydrostatic_bulk_modulus_GPa": 135}, "structure": {"cell": {"a": 2.735, "b": 3.383, "c": 8.187}, "sites": [["Fe", "1a", 0, 0, 0], ["Fe", "2q", 0, 0, 0.3342], ["Ga", "1h", 0.5, 0.5, 0.5], ["Al", "2t", 0.5, 0.5, 0.1663]], "relaxed_in": "r²SCAN", "starting_structure": "a calculated one from the Alexandria database"}, "ground_state": {"method": "r²SCAN", "program": "dft", "energy_above_hull_meV_per_atom": 47, "magnetic_order": "antiferromagnetic"}, "notes_on_the_results": {"notes": ["With 2% less and more volume (steps of 0.02 in ln V), and the shape and atoms relaxed, in the same magnetic order, the pressure changes by +2.84 and −2.58 GPa, which is a bulk modulus of 135 GPa. Each 1% of volume changes a by 0.28%, b by 0.44% and c by 0.28%.", "The integral of the spin density's size, which is 1.24 μB per atom, changes by −2.41% when squeezed and by +2.42% when stretched, so d ln m/d ln V is 1.21.", "The remaining notes are on the crystal's structure and ground state.", "The crystal's relaxation began in space group P4/mmm with 6 atoms in the primitive cell, and didn't keep that symmetry.", "Against the structure on which the magnetic orders were first compared, the lowest one's relaxation strains the crystal by up to 11.8%."]}, "run_times": {"this_property": ["r²SCAN relaxation in a fixed cell, 8 runs (12 atoms, 540 k-points, spin-polarised): from 17 s (1 step) to 30 s (3 steps) on 16 vCPUs (AMD EPYC), summing to 3.0 min."]}}